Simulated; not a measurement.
{"material": "amorphous Be₂Tm₂O₅ on GaN", "family": "amorphous insulators on GaN and silicon carbide", "design": {"channel": "GaN", "host": "Tm", "guest": "Be", "share": 0.5, "nitrogen": 0}, "what": "one periodic stack of amorphous Be₂Tm₂O₅ and GaN(0001), with two interfaces", "formula": "Be28Ga120Tm28H18N120O79", "method": "Quenched from the melt with the learned potential PET-MAD, and partly relaxed in r²SCAN (our DFT code) with the channel's inner planes held. The barriers use this stack's line-up, HSE06 edges for the channel, and dielectric-dependent PBE0 edges for the vibrating glass. The channel is two mirrored halves, whose backs are capped with hydrogen and face each other across a gap.", "check_against_measurements": {"summary": "Barriers for holes were compared with 18 photoemission values from three groups, mostly of simple oxides on GaN. A change of insulator within one group's values was 0.63 eV off, against 1.03 eV for predicting no change, but among the metal oxides alone it was hardly better than predicting no change. Barriers for electrons failed the same check (1.6 eV off, no better than no change), and oxynitrides, the interface's own dipole and the other properties are unchecked.", "properties": {"barrier for holes": {"bar": "missed, with an error in a change of 0.63 eV, where 0.5 was allowed and predicting no change gives 1.03", "least_change_taken_as_resolved": "0.65 eV"}}, "failed": {"barrier for electrons": "an error in a change of 1.63 eV, against a bar of 0.50 and 1.60 for predicting no change"}}, "known_limit": "Against 12 measured cases on GaN and SiC, ten of this method's conduction edges were within about 0.8 eV, as often high as low. MgO's was about 3 eV too low, and that of an oxide of Al and Ti 1.5 eV too high. So a change in the barrier for electrons between insulators was no better than predicting none. Where our DFT code holds a lanthanide's 4f shell in the core, it uses pslibrary's PAW files with an added f projector. That projector was set by agreement with VASP, so a repeat in VASP isn't wholly independent.", "caveats": ["The learned potential treated Tm as Lu. DFT has Tm with its 4f shell in the core, so the edges leave out any 4f levels.", "By our own rule, a cell is partly crystallised if its cations' strongest Bragg peak is over half a perfect crystal's. Glassy ones have 0.15 to 0.4 of it, and some lie between.", "The hybrid's gaps of these glasses can miss those of real films by about 2 eV either way. Silica's is 9.9 eV against a measured 8.9 (Afanas'ev and Stesmans, 2000), and MgO's barriers on GaN are 2.3 eV for holes and 0.1 for electrons, against a measured 1.2 and 2.8 (Supardan and colleagues, 2019)."], "quench_ps": 13.8, "partly_crystallised": false, "strongest_bragg_peak_of_the_cations": 0.209, "barriers_ev": {"electrons": 2.249, "holes": 1.012}, "r2scan_gap_at_one_k_point_ev": 2.004, "largest_force_left_ev_angstrom": 0.045, "structure_from_learned_potential": {"lattice_angstrom": [[9.567, 5.524, 0.0], [-9.567, 5.524, 0.0], [0.0, 0.0, 45.143]], "sites_fractional": [["Ga", 0.0071, 0.5037, 0.623], ["Ga", 0.1704, 0.8313, 0.6222], ["Ga", 0.9964, 0.0024, 0.6176], ["Ga", 0.1645, 0.3299, 0.622], ["Ga", 0.3334, 0.657, 0.6219], ["Ga", 0.3263, 0.1634, 0.6212], ["Ga", 0.496, 0.4916, 0.6214], ["Ga", 0.6656, 0.8374, 0.6212], ["Ga", 0.4998, 0.0036, 0.6222], ["Ga", 0.6667, 0.3384, 0.6183], ["Ga", 0.8372, 0.6668, 0.6199], ["Ga", 0.8287, 0.1678, 0.6243], ["N", 0.1712, 0.6658, 0.6078], ["N", 0.3324, 0.9995, 0.6078], ["N", 0.165, 0.1678, 0.6057], ["N", 0.3315, 0.4934, 0.6066], ["N", 0.4956, 0.8317, 0.6083], ["N", 0.4937, 0.3281, 0.606], ["N", 0.6645, 0.6649, 0.6089], ["N", 0.8281, 0.0028, 0.6067], ["N", 0.666, 0.1689, 0.6074], ["N", 0.8418, 0.5029, 0.6065], ["N", 0.0038, 0.8354, 0.6071], ["N", 0.998, 0.3324, 0.6093], ["Ga", 0.1672, 0.6664, 0.5643], ["Ga", 0.3334, 0.0001, 0.5643], ["Ga", 0.1675, 0.1679, 0.5632], ["Ga", 0.3329, 0.499, 0.5638], ["Ga", 0.4989, 0.833, 0.5645], ["Ga", 0.4985, 0.3325, 0.5633], ["Ga", 0.666, 0.6663, 0.5644], ["Ga", 0.8321, 0.0009, 0.5636], ["Ga", 0.6669, 0.1664, 0.5641], ["Ga", 0.8354, 0.5006, 0.5635], ["Ga", 0.0012, 0.8336, 0.5637], ["Ga", 0.9995, 0.3329, 0.5649], ["N", 0.0, 0.5, 0.5498], ["N", 0.1667, 0.8333, 0.5498], ["N", 0.0, 0.0, 0.5498], ["N", 0.1667, 0.3333, 0.5498], ["N", 0.3333, 0.6667, 0.5498], ["N", 0.3333, 0.1667, 0.5498], ["N", 0.5, 0.5, 0.5498], ["N", 0.6667, 0.8333, 0.5498], ["N", 0.5, 0.0, 0.5498], ["N", 0.6667, 0.3333, 0.5498], ["N", 0.8333, 0.6667, 0.5498], ["N", 0.8333, 0.1667, 0.5498], ["Ga", 0.0, 0.5, 0.5065], ["Ga", 0.1667, 0.8333, 0.5065], ["Ga", 0.0, 0.0, 0.5065], ["Ga", 0.1667, 0.3333, 0.5065], ["Ga", 0.3333, 0.6667, 0.5065], ["Ga", 0.3333, 0.1667, 0.5065], ["Ga", 0.5, 0.5, 0.5065], ["Ga", 0.6667, 0.8333, 0.5065], ["Ga", 0.5, 0.0, 0.5065], ["Ga", 0.6667, 0.3333, 0.5065], ["Ga", 0.8333, 0.6667, 0.5065], ["Ga", 0.8333, 0.1667, 0.5065], ["N", 0.1667, 0.6667, 0.4923], ["N", 0.3333, 1.0, 0.4923], ["N", 0.1667, 0.1667, 0.4923], ["N", 0.3333, 0.5, 0.4923], ["N", 0.5, 0.8333, 0.4923], ["N", 0.5, 0.3333, 0.4923], ["N", 0.6667, 0.6667, 0.4923], ["N", 0.8333, 1.0, 0.4923], ["N", 0.6667, 0.1667, 0.4923], ["N", 0.8333, 0.5, 0.4923], ["N", 0.0, 0.8333, 0.4923], ["N", 1.0, 0.3333, 0.4923], ["Ga", 0.1667, 0.6667, 0.4489], ["Ga", 0.3333, 1.0, 0.4489], ["Ga", 0.1667, 0.1667, 0.4489], ["Ga", 0.3333, 0.5, 0.4489], ["Ga", 0.5, 0.8333, 0.4489], ["Ga", 0.5, 0.3333, 0.4489], ["Ga", 0.6667, 0.6667, 0.4489], ["Ga", 0.8333, 1.0, 0.4489], ["Ga", 0.6667, 0.1667, 0.4489], ["Ga", 0.8333, 0.5, 0.4489], ["Ga", 0.0, 0.8333, 0.4489], ["Ga", 1.0, 0.3333, 0.4489], ["N", 0.0, 0.5, 0.4348], ["N", 0.1667, 0.8333, 0.4348], ["N", 0.0, 0.0, 0.4348], ["N", 0.1667, 0.3333, 0.4348], ["N", 0.3333, 0.6667, 0.4348], ["N", 0.3333, 0.1667, 0.4348], ["N", 0.5, 0.5, 0.4348], ["N", 0.6667, 0.8333, 0.4348], ["N", 0.5, 0.0, 0.4348], ["N", 0.6667, 0.3333, 0.4348], ["N", 0.8333, 0.6667, 0.4348], ["N", 0.8333, 0.1667, 0.4348], ["Ga", 0.0, 0.5, 0.3914], ["Ga", 0.1667, 0.8333, 0.3914], ["Ga", 0.0, 0.0, 0.3914], ["Ga", 0.1667, 0.3333, 0.3914], ["Ga", 0.3333, 0.6667, 0.3914], ["Ga", 0.3333, 0.1667, 0.3914], ["Ga", 0.5, 0.5, 0.3914], ["Ga", 0.6667, 0.8333, 0.3914], ["Ga", 0.5, 0.0, 0.3914], ["Ga", 0.6667, 0.3333, 0.3914], ["Ga", 0.8333, 0.6667, 0.3914], ["Ga", 0.8333, 0.1667, 0.3914], ["N", 0.1667, 0.6667, 0.3772], ["N", 0.3333, 1.0, 0.3772], ["N", 0.1667, 0.1667, 0.3772], ["N", 0.3333, 0.5, 0.3772], ["N", 0.5, 0.8333, 0.3772], ["N", 0.5, 0.3333, 0.3772], ["N", 0.6667, 0.6667, 0.3772], ["N", 0.8333, 1.0, 0.3772], ["N", 0.6667, 0.1667, 0.3772], ["N", 0.8333, 0.5, 0.3772], ["N", 0.0, 0.8333, 0.3772], ["N", 1.0, 0.3333, 0.3772], ["H", 0.3333, 1.0, 0.3546], ["H", 0.1667, 0.1667, 0.3546], ["H", 0.3333, 0.5, 0.3546], ["H", 0.5, 0.8333, 0.3546], ["H", 0.6667, 0.6667, 0.3546], ["H", 0.6667, 0.1667, 0.3546], ["H", 0.8333, 0.5, 0.3546], ["H", 0.0, 0.8333, 0.3546], ["H", 1.0, 0.3333, 0.3546], ["Ga", 0.0095, 0.5102, 0.9987], ["Ga", 0.1696, 0.8361, 0.0019], ["Ga", 0.0099, 0.0023, 0.0005], ["Ga", 0.166, 0.331, 0.0004], ["Ga", 0.3377, 0.6717, 0.0016], ["Ga", 0.3359, 0.1746, 0.0005], ["Ga", 0.5045, 0.5027, 0.0012], ["Ga", 0.6661, 0.8333, 0.9982], ["Ga", 0.497, 0.0031, 0.0009], ["Ga", 0.6726, 0.3358, 0.9993], ["Ga", 0.8372, 0.6734, 0.0003], ["Ga", 0.8355, 0.1682, 0.0076], ["N", 0.1699, 0.6695, 0.0157], ["N", 0.3335, 0.0064, 0.0147], ["N", 0.1693, 0.1697, 0.016], ["N", 0.3337, 0.5, 0.0136], ["N", 0.5057, 0.8404, 0.0147], ["N", 0.5069, 0.3357, 0.0143], ["N", 0.6697, 0.671, 0.0143], ["N", 0.8376, 0.0004, 0.0126], ["N", 0.6681, 0.1679, 0.0148], ["N", 0.8385, 0.5044, 0.0128], ["N", 0.002, 0.8347, 0.0156], ["N", 0.0013, 0.3391, 0.014], ["Ga", 0.1669, 0.667, 0.0581], ["Ga", 0.3329, 0.0008, 0.0578], ["Ga", 0.1672, 0.1668, 0.0582], ["Ga", 0.3335, 0.5001, 0.0574], ["Ga", 0.5011, 0.8343, 0.0576], ["Ga", 0.5008, 0.3333, 0.0576], ["Ga", 0.6673, 0.6673, 0.0575], ["Ga", 0.8337, 0.9976, 0.0578], ["Ga", 0.665, 0.1669, 0.0585], ["Ga", 0.8343, 0.5008, 0.0568], ["Ga", 0.0002, 0.8331, 0.0581], ["Ga", 0.0023, 0.3364, 0.0582], ["N", 0.0, 0.5, 0.0717], ["N", 0.1667, 0.8333, 0.0717], ["N", 0.0, 0.0, 0.0717], ["N", 0.1667, 0.3333, 0.0717], ["N", 0.3333, 0.6667, 0.0717], ["N", 0.3333, 0.1667, 0.0717], ["N", 0.5, 0.5, 0.0717], ["N", 0.6667, 0.8333, 0.0717], ["N", 0.5, 0.0, 0.0717], ["N", 0.6667, 0.3333, 0.0717], ["N", 0.8333, 0.6667, 0.0717], ["N", 0.8333, 0.1667, 0.0717], ["Ga", 0.0, 0.5, 0.1151], ["Ga", 0.1667, 0.8333, 0.1151], ["Ga", 0.0, 0.0, 0.1151], ["Ga", 0.1667, 0.3333, 0.1151], ["Ga", 0.3333, 0.6667, 0.1151], ["Ga", 0.3333, 0.1667, 0.1151], ["Ga", 0.5, 0.5, 0.1151], ["Ga", 0.6667, 0.8333, 0.1151], ["Ga", 0.5, 0.0, 0.1151], ["Ga", 0.6667, 0.3333, 0.1151], ["Ga", 0.8333, 0.6667, 0.1151], ["Ga", 0.8333, 0.1667, 0.1151], ["N", 0.1667, 0.6667, 0.1292], ["N", 0.3333, 1.0, 0.1292], ["N", 0.1667, 0.1667, 0.1292], ["N", 0.3333, 0.5, 0.1292], ["N", 0.5, 0.8333, 0.1292], ["N", 0.5, 0.3333, 0.1292], ["N", 0.6667, 0.6667, 0.1292], ["N", 0.8333, 1.0, 0.1292], ["N", 0.6667, 0.1667, 0.1292], ["N", 0.8333, 0.5, 0.1292], ["N", 0.0, 0.8333, 0.1292], ["N", 1.0, 0.3333, 0.1292], ["Ga", 0.1667, 0.6667, 0.1726], ["Ga", 0.3333, 1.0, 0.1726], ["Ga", 0.1667, 0.1667, 0.1726], ["Ga", 0.3333, 0.5, 0.1726], ["Ga", 0.5, 0.8333, 0.1726], ["Ga", 0.5, 0.3333, 0.1726], ["Ga", 0.6667, 0.6667, 0.1726], ["Ga", 0.8333, 1.0, 0.1726], ["Ga", 0.6667, 0.1667, 0.1726], ["Ga", 0.8333, 0.5, 0.1726], ["Ga", 0.0, 0.8333, 0.1726], ["Ga", 1.0, 0.3333, 0.1726], ["N", 0.0, 0.5, 0.1868], ["N", 0.1667, 0.8333, 0.1868], ["N", 0.0, 0.0, 0.1868], ["N", 0.1667, 0.3333, 0.1868], ["N", 0.3333, 0.6667, 0.1868], ["N", 0.3333, 0.1667, 0.1868], ["N", 0.5, 0.5, 0.1868], ["N", 0.6667, 0.8333, 0.1868], ["N", 0.5, 0.0, 0.1868], ["N", 0.6667, 0.3333, 0.1868], ["N", 0.8333, 0.6667, 0.1868], ["N", 0.8333, 0.1667, 0.1868], ["Ga", 0.0, 0.5, 0.2301], ["Ga", 0.1667, 0.8333, 0.2301], ["Ga", 0.0, 0.0, 0.2301], ["Ga", 0.1667, 0.3333, 0.2301], ["Ga", 0.3333, 0.6667, 0.2301], ["Ga", 0.3333, 0.1667, 0.2301], ["Ga", 0.5, 0.5, 0.2301], ["Ga", 0.6667, 0.8333, 0.2301], ["Ga", 0.5, 0.0, 0.2301], ["Ga", 0.6667, 0.3333, 0.2301], ["Ga", 0.8333, 0.6667, 0.2301], ["Ga", 0.8333, 0.1667, 0.2301], ["N", 0.1667, 0.6667, 0.2443], ["N", 0.3333, 1.0, 0.2443], ["N", 0.1667, 0.1667, 0.2443], ["N", 0.3333, 0.5, 0.2443], ["N", 0.5, 0.8333, 0.2443], ["N", 0.5, 0.3333, 0.2443], ["N", 0.6667, 0.6667, 0.2443], ["N", 0.8333, 1.0, 0.2443], ["N", 0.6667, 0.1667, 0.2443], ["N", 0.8333, 0.5, 0.2443], ["N", 0.0, 0.8333, 0.2443], ["N", 1.0, 0.3333, 0.2443], ["H", 0.3333, 1.0, 0.2669], ["H", 0.1667, 0.1667, 0.2669], ["H", 0.3333, 0.5, 0.2669], ["H", 0.5, 0.8333, 0.2669], ["H", 0.6667, 0.6667, 0.2669], ["H", 0.6667, 0.1667, 0.2669], ["H", 0.8333, 0.5, 0.2669], ["H", 0.0, 0.8333, 0.2669], ["H", 1.0, 0.3333, 0.2669], ["O", 0.3204, 0.2435, 0.8275], ["O", 0.5974, 0.3733, 0.8146], ["O", 0.734, 0.5595, 0.9018], ["O", 0.9229, 0.4308, 0.7262], ["Be", 0.9203, 0.3999, 0.8711], ["O", 0.1035, 0.0884, 0.7047], ["Tm", 0.6701, 0.669, 0.6816], ["O", 0.6859, 0.1035, 0.9227], ["O", 0.134, 0.3193, 0.813], ["Tm", 0.1255, 0.4645, 0.7017], ["Be", 0.501, 0.912, 0.8415], ["Tm", 0.6023, 0.8745, 0.7554], ["O", 0.8335, 0.9834, 0.7445], ["O", 0.6638, 0.3943, 0.6558], ["Be", 0.3861, 0.9219, 0.7858], ["Tm", 0.7501, 0.2184, 0.7369], ["Be", 0.2632, 0.7045, 0.7414], ["Tm", 0.9548, 0.8141, 0.8009], ["Be", 0.4879, 0.6414, 0.843], ["O", 0.1887, 0.7137, 0.8623], ["O", 0.7165, 0.9135, 0.8948], ["O", 0.0413, 0.5334, 0.957], ["Be", 0.1243, 0.6999, 0.6869], ["O", 0.7027, 0.0884, 0.7767], ["O", 0.5729, 0.0828, 0.838], ["Be", 0.016, 0.3005, 0.8335], ["O", 0.7889, 0.3655, 0.853], ["Be", 0.2094, 0.7643, 0.8276], ["O", 0.1625, 0.824, 0.961], ["O", 0.179, 0.1504, 0.9138], ["Tm", 0.2646, 0.0146, 0.9267], ["O", 0.8709, 0.1653, 0.8315], ["Be", 0.4142, 0.3586, 0.944], ["O", 0.1303, 0.1244, 0.7791], ["O", 0.806, 0.1654, 0.6654], ["O", 0.0437, 0.8404, 0.9159], ["O", 0.3417, 0.3836, 0.7764], ["Tm", 0.4724, 0.2714, 0.7747], ["O", 0.179, 0.3273, 0.6641], ["O", 0.0544, 0.9966, 0.9613], ["O", 0.0034, 0.0314, 0.6576], ["Be", 0.3209, 0.6339, 0.909], ["Tm", 0.5114, 0.8761, 0.9344], ["O", 0.0189, 0.2781, 0.7398], ["O", 0.5523, 0.7237, 0.7166], ["Tm", 0.9289, 0.126, 0.7837], ["O", 0.946, 0.1512, 0.9083], ["O", 0.3078, 0.4491, 0.7108], ["O", 0.3411, 0.6178, 0.6624], ["O", 0.4821, 0.6936, 0.9044], ["Be", 0.1759, 0.5723, 0.8481], ["Tm", 0.8434, 0.5624, 0.7491], ["Be", 0.0086, 0.8346, 0.9488], ["O", 0.1442, 0.607, 0.8139], ["O", 0.0164, 0.0135, 0.8677], ["O", 0.5052, 0.1893, 0.9169], ["O", 0.1204, 0.2777, 0.9617], ["Be", 0.7893, 0.0557, 0.911], ["Tm", 0.8464, 0.0236, 0.6931], ["O", 0.0278, 0.5238, 0.6655], ["O", 0.1735, 0.5505, 0.7539], ["O", 0.1483, 0.8736, 0.8244], ["O", 0.325, 0.5692, 0.844], ["Tm", 0.2882, 0.5408, 0.7936], ["Be", 0.019, 0.4117, 0.7548], ["Be", 0.3357, 0.4698, 0.6739], ["Be", 0.4772, 0.3506, 0.8358], ["Be", 0.6505, 0.1172, 0.681], ["O", 0.4038, 0.0688, 0.7876], ["O", 0.8569, 0.6958, 0.9592], ["Be", 0.0004, 0.5295, 0.799], ["O", 0.2289, 0.4778, 0.9056], ["O", 0.6645, 0.8475, 0.6626], ["O", 0.5133, 0.4952, 0.9607], ["O", 0.5056, 0.2803, 0.8661], ["O", 0.6541, 0.2464, 0.6992], ["Be", 0.0407, 0.0925, 0.8968], ["O", 0.1717, 0.8198, 0.6632], ["O", 0.5118, 0.0111, 0.6631], ["O", 0.4965, 0.6667, 0.776], ["O", 0.6476, 0.0129, 0.7114], ["O", 0.4775, 0.9072, 0.88], ["Be", 0.8502, 0.8567, 0.7384], ["Be", 0.6017, 0.1717, 0.9422], ["Be", 0.2224, 0.253, 0.8012], ["O", 0.5784, 0.805, 0.8455], ["O", 0.8547, 0.7539, 0.759], ["O", 0.6823, 0.333, 0.7631], ["Be", 0.2045, 0.7092, 0.9485], ["O", 0.2799, 0.7531, 0.9158], ["Tm", 0.8196, 0.9544, 0.8482], ["O", 0.8522, 0.6804, 0.6608], ["Tm", 0.72, 0.5237, 0.8537], ["O", 0.0547, 0.4152, 0.8575], ["O", 0.4774, 0.4781, 0.6638], ["Tm", 0.0435, 0.3587, 0.9274], ["O", 0.3236, 0.2097, 0.96], ["O", 0.8928, 0.3957, 0.9045], ["O", 0.4886, 0.031, 0.9606], ["O", 0.2822, 0.9693, 0.8808], ["O", 0.8421, 0.8335, 0.7048], ["O", 0.3731, 0.8595, 0.8188], ["O", 0.3793, 0.8343, 0.7583], ["Tm", 0.196, 0.2354, 0.738], ["Tm", 0.4923, 0.2947, 0.6869], ["Tm", 0.4859, 0.5314, 0.7401], ["O", 0.0007, 0.6878, 0.7088], ["Tm", 0.0313, 0.8747, 0.6846], ["O", 0.8538, 0.9317, 0.8045], ["Be", 0.4833, 0.2957, 0.8989], ["O", 0.8569, 0.737, 0.8448], ["O", 0.6476, 0.819, 0.9577], ["O", 0.3005, 0.1641, 0.6622], ["Be", 0.5647, 0.8251, 0.8807], ["Tm", 0.8332, 0.485, 0.6852], ["O", 0.6985, 0.3238, 0.959], ["O", 0.5147, 0.5144, 0.8496], ["Tm", 0.3058, 0.396, 0.8724], ["O", 0.915, 0.5998, 0.7941], ["Be", 0.304, 0.8313, 0.8837], ["Be", 0.1553, 0.1614, 0.672], ["Tm", 0.35, 0.0592, 0.8344], ["Tm", 0.6297, 0.6485, 0.9274], ["O", 0.9393, 0.3766, 0.7861], ["Be", 0.1526, 0.161, 0.9486], ["O", 0.4144, 0.2876, 0.7305], ["O", 0.6713, 0.5235, 0.7153], ["Tm", 0.0525, 0.839, 0.8703], ["O", 0.4337, 0.3933, 0.9103], ["O", 0.2465, 0.7006, 0.7069], ["Tm", 0.4657, 0.818, 0.6862], ["Tm", 0.6291, 0.1742, 0.8802], ["Tm", 0.8433, 0.511, 0.9345], ["Tm", 0.7247, 0.2537, 0.8083], ["O", 0.3364, 0.7052, 0.9625]]}, "structure_after_r2scan": {"lattice_angstrom": [[9.567, 5.524, 0.0], [-9.567, 5.524, 0.0], [0.0, 0.0, 45.143]], "sites_fractional": [["Ga", 0.0042, 0.498, 0.6224], ["Ga", 0.1712, 0.8294, 0.6225], ["Ga", 0.9958, 0.0015, 0.6171], ["Ga", 0.1639, 0.3286, 0.6217], ["Ga", 0.3315, 0.6553, 0.6225], ["Ga", 0.3256, 0.1616, 0.6213], ["Ga", 0.4954, 0.4901, 0.6217], ["Ga", 0.6646, 0.8355, 0.6212], ["Ga", 0.5, 0.0029, 0.6222], ["Ga", 0.6666, 0.3386, 0.6189], ["Ga", 0.8371, 0.6655, 0.62], ["Ga", 0.8283, 0.1655, 0.6238], ["N", 0.1694, 0.6633, 0.6079], ["N", 0.3322, 0.9981, 0.6078], ["N", 0.1653, 0.1669, 0.6054], ["N", 0.3316, 0.4931, 0.6067], ["N", 0.4944, 0.8301, 0.6083], ["N", 0.493, 0.3268, 0.6062], ["N", 0.6642, 0.6634, 0.6087], ["N", 0.8267, 0.0004, 0.6063], ["N", 0.6659, 0.1691, 0.6075], ["N", 0.841, 0.5018, 0.6063], ["N", 0.0047, 0.8346, 0.6072], ["N", 0.9974, 0.3289, 0.6084], ["Ga", 0.1671, 0.6662, 0.5646], ["Ga", 0.3333, 1.0, 0.5645], ["Ga", 0.1677, 0.168, 0.5633], ["Ga", 0.333, 0.499, 0.564], ["Ga", 0.4986, 0.8328, 0.5648], ["Ga", 0.4984, 0.3324, 0.5636], ["Ga", 0.6658, 0.6661, 0.5646], ["Ga", 0.8317, 0.0006, 0.5636], ["Ga", 0.6669, 0.1667, 0.5644], ["Ga", 0.8352, 0.5004, 0.5636], ["Ga", 0.0015, 0.8334, 0.564], ["Ga", 0.9994, 0.3324, 0.5648], ["N", 0.0, 0.5, 0.5498], ["N", 0.1667, 0.8333, 0.5498], ["N", 0.0, 0.0, 0.5498], ["N", 0.1667, 0.3333, 0.5498], ["N", 0.3333, 0.6667, 0.5498], ["N", 0.3333, 0.1667, 0.5498], ["N", 0.5, 0.5, 0.5498], ["N", 0.6667, 0.8333, 0.5498], ["N", 0.5, 0.0, 0.5498], ["N", 0.6667, 0.3333, 0.5498], ["N", 0.8333, 0.6667, 0.5498], ["N", 0.8333, 0.1667, 0.5498], ["Ga", 0.0, 0.5, 0.5065], ["Ga", 0.1667, 0.8333, 0.5065], ["Ga", 0.0, 0.0, 0.5065], ["Ga", 0.1667, 0.3333, 0.5065], ["Ga", 0.3333, 0.6667, 0.5065], ["Ga", 0.3333, 0.1667, 0.5065], ["Ga", 0.5, 0.5, 0.5065], ["Ga", 0.6667, 0.8333, 0.5065], ["Ga", 0.5, 0.0, 0.5065], ["Ga", 0.6667, 0.3333, 0.5065], ["Ga", 0.8333, 0.6667, 0.5065], ["Ga", 0.8333, 0.1667, 0.5065], ["N", 0.1667, 0.6667, 0.4923], ["N", 0.3333, 1.0, 0.4923], ["N", 0.1667, 0.1667, 0.4923], ["N", 0.3333, 0.5, 0.4923], ["N", 0.5, 0.8333, 0.4923], ["N", 0.5, 0.3333, 0.4923], ["N", 0.6667, 0.6667, 0.4923], ["N", 0.8333, 1.0, 0.4923], ["N", 0.6667, 0.1667, 0.4923], ["N", 0.8333, 0.5, 0.4923], ["N", 0.0, 0.8333, 0.4923], ["N", 1.0, 0.3333, 0.4923], ["Ga", 0.1667, 0.6667, 0.4489], ["Ga", 0.3333, 1.0, 0.4489], ["Ga", 0.1667, 0.1667, 0.4489], ["Ga", 0.3333, 0.5, 0.4489], ["Ga", 0.5, 0.8333, 0.4489], ["Ga", 0.5, 0.3333, 0.4489], ["Ga", 0.6667, 0.6667, 0.4489], ["Ga", 0.8333, 1.0, 0.4489], ["Ga", 0.6667, 0.1667, 0.4489], ["Ga", 0.8333, 0.5, 0.4489], ["Ga", 0.0, 0.8333, 0.4489], ["Ga", 1.0, 0.3333, 0.4489], ["N", 0.0, 0.5, 0.4348], ["N", 0.1667, 0.8333, 0.4348], ["N", 0.0, 0.0, 0.4348], ["N", 0.1667, 0.3333, 0.4348], ["N", 0.3333, 0.6667, 0.4348], ["N", 0.3333, 0.1667, 0.4348], ["N", 0.5, 0.5, 0.4348], ["N", 0.6667, 0.8333, 0.4348], ["N", 0.5, 0.0, 0.4348], ["N", 0.6667, 0.3333, 0.4348], ["N", 0.8333, 0.6667, 0.4348], ["N", 0.8333, 0.1667, 0.4348], ["Ga", 0.0, 0.5, 0.3914], ["Ga", 0.1667, 0.8333, 0.3914], ["Ga", 0.0, 0.0, 0.3914], ["Ga", 0.1667, 0.3333, 0.3914], ["Ga", 0.3333, 0.6667, 0.3914], ["Ga", 0.3333, 0.1667, 0.3914], ["Ga", 0.5, 0.5, 0.3914], ["Ga", 0.6667, 0.8333, 0.3914], ["Ga", 0.5, 0.0, 0.3914], ["Ga", 0.6667, 0.3333, 0.3914], ["Ga", 0.8333, 0.6667, 0.3914], ["Ga", 0.8333, 0.1667, 0.3914], ["N", 0.1667, 0.6667, 0.3772], ["N", 0.3333, 1.0, 0.3772], ["N", 0.1667, 0.1667, 0.3772], ["N", 0.3333, 0.5, 0.3772], ["N", 0.5, 0.8333, 0.3772], ["N", 0.5, 0.3333, 0.3772], ["N", 0.6667, 0.6667, 0.3772], ["N", 0.8333, 1.0, 0.3772], ["N", 0.6667, 0.1667, 0.3772], ["N", 0.8333, 0.5, 0.3772], ["N", 0.0, 0.8333, 0.3772], ["N", 1.0, 0.3333, 0.3772], ["H", 0.3333, 1.0, 0.3546], ["H", 0.1667, 0.1667, 0.3546], ["H", 0.3333, 0.5, 0.3546], ["H", 0.5, 0.8333, 0.3546], ["H", 0.6667, 0.6667, 0.3546], ["H", 0.6667, 0.1667, 0.3546], ["H", 0.8333, 0.5, 0.3546], ["H", 0.0, 0.8333, 0.3546], ["H", 1.0, 0.3333, 0.3546], ["Ga", 0.0073, 0.5085, 0.9981], ["Ga", 0.1678, 0.8342, 0.0016], ["Ga", 0.0091, 0.0013, 0.0001], ["Ga", 0.1636, 0.3286, 0.9999], ["Ga", 0.3359, 0.6694, 0.0013], ["Ga", 0.3348, 0.1744, 0.0001], ["Ga", 0.5044, 0.5018, 0.0001], ["Ga", 0.6638, 0.8317, 0.998], ["Ga", 0.4947, 0.0015, 0.0003], ["Ga", 0.6711, 0.3335, 0.9989], ["Ga", 0.835, 0.6722, 0.9998], ["Ga", 0.8348, 0.1672, 0.0069], ["N", 0.1679, 0.6676, 0.0156], ["N", 0.3317, 0.0055, 0.0145], ["N", 0.1684, 0.1687, 0.0159], ["N", 0.333, 0.4978, 0.0132], ["N", 0.5035, 0.8391, 0.0146], ["N", 0.5062, 0.335, 0.0141], ["N", 0.6681, 0.6698, 0.0142], ["N", 0.8365, 0.9992, 0.0125], ["N", 0.6667, 0.1658, 0.0146], ["N", 0.8368, 0.5031, 0.0126], ["N", 0.0005, 0.8331, 0.0155], ["N", 0.0003, 0.3384, 0.0139], ["Ga", 0.1665, 0.6667, 0.0579], ["Ga", 0.3326, 0.0009, 0.0575], ["Ga", 0.1672, 0.1668, 0.058], ["Ga", 0.3334, 0.4996, 0.057], ["Ga", 0.5008, 0.8344, 0.0574], ["Ga", 0.5007, 0.3334, 0.0572], ["Ga", 0.667, 0.6671, 0.0572], ["Ga", 0.8336, 0.9975, 0.0575], ["Ga", 0.6648, 0.1666, 0.0582], ["Ga", 0.8342, 0.5009, 0.0565], ["Ga", 1.0, 0.8329, 0.0578], ["Ga", 0.002, 0.3363, 0.0579], ["N", 0.0, 0.5, 0.0717], ["N", 0.1667, 0.8333, 0.0717], ["N", 0.0, 0.0, 0.0717], ["N", 0.1667, 0.3333, 0.0717], ["N", 0.3333, 0.6667, 0.0717], ["N", 0.3333, 0.1667, 0.0717], ["N", 0.5, 0.5, 0.0717], ["N", 0.6667, 0.8333, 0.0717], ["N", 0.5, 0.0, 0.0717], ["N", 0.6667, 0.3333, 0.0717], ["N", 0.8333, 0.6667, 0.0717], ["N", 0.8333, 0.1667, 0.0717], ["Ga", 0.0, 0.5, 0.1151], ["Ga", 0.1667, 0.8333, 0.1151], ["Ga", 0.0, 0.0, 0.1151], ["Ga", 0.1667, 0.3333, 0.1151], ["Ga", 0.3333, 0.6667, 0.1151], ["Ga", 0.3333, 0.1667, 0.1151], ["Ga", 0.5, 0.5, 0.1151], ["Ga", 0.6667, 0.8333, 0.1151], ["Ga", 0.5, 0.0, 0.1151], ["Ga", 0.6667, 0.3333, 0.1151], ["Ga", 0.8333, 0.6667, 0.1151], ["Ga", 0.8333, 0.1667, 0.1151], ["N", 0.1667, 0.6667, 0.1292], ["N", 0.3333, 1.0, 0.1292], ["N", 0.1667, 0.1667, 0.1292], ["N", 0.3333, 0.5, 0.1292], ["N", 0.5, 0.8333, 0.1292], ["N", 0.5, 0.3333, 0.1292], ["N", 0.6667, 0.6667, 0.1292], ["N", 0.8333, 1.0, 0.1292], ["N", 0.6667, 0.1667, 0.1292], ["N", 0.8333, 0.5, 0.1292], ["N", 0.0, 0.8333, 0.1292], ["N", 1.0, 0.3333, 0.1292], ["Ga", 0.1667, 0.6667, 0.1726], ["Ga", 0.3333, 1.0, 0.1726], ["Ga", 0.1667, 0.1667, 0.1726], ["Ga", 0.3333, 0.5, 0.1726], ["Ga", 0.5, 0.8333, 0.1726], ["Ga", 0.5, 0.3333, 0.1726], ["Ga", 0.6667, 0.6667, 0.1726], ["Ga", 0.8333, 1.0, 0.1726], ["Ga", 0.6667, 0.1667, 0.1726], ["Ga", 0.8333, 0.5, 0.1726], ["Ga", 0.0, 0.8333, 0.1726], ["Ga", 1.0, 0.3333, 0.1726], ["N", 0.0, 0.5, 0.1868], ["N", 0.1667, 0.8333, 0.1868], ["N", 0.0, 0.0, 0.1868], ["N", 0.1667, 0.3333, 0.1868], ["N", 0.3333, 0.6667, 0.1868], ["N", 0.3333, 0.1667, 0.1868], ["N", 0.5, 0.5, 0.1868], ["N", 0.6667, 0.8333, 0.1868], ["N", 0.5, 0.0, 0.1868], ["N", 0.6667, 0.3333, 0.1868], ["N", 0.8333, 0.6667, 0.1868], ["N", 0.8333, 0.1667, 0.1868], ["Ga", 0.0, 0.5, 0.2301], ["Ga", 0.1667, 0.8333, 0.2301], ["Ga", 0.0, 0.0, 0.2301], ["Ga", 0.1667, 0.3333, 0.2301], ["Ga", 0.3333, 0.6667, 0.2301], ["Ga", 0.3333, 0.1667, 0.2301], ["Ga", 0.5, 0.5, 0.2301], ["Ga", 0.6667, 0.8333, 0.2301], ["Ga", 0.5, 0.0, 0.2301], ["Ga", 0.6667, 0.3333, 0.2301], ["Ga", 0.8333, 0.6667, 0.2301], ["Ga", 0.8333, 0.1667, 0.2301], ["N", 0.1667, 0.6667, 0.2443], ["N", 0.3333, 1.0, 0.2443], ["N", 0.1667, 0.1667, 0.2443], ["N", 0.3333, 0.5, 0.2443], ["N", 0.5, 0.8333, 0.2443], ["N", 0.5, 0.3333, 0.2443], ["N", 0.6667, 0.6667, 0.2443], ["N", 0.8333, 1.0, 0.2443], ["N", 0.6667, 0.1667, 0.2443], ["N", 0.8333, 0.5, 0.2443], ["N", 0.0, 0.8333, 0.2443], ["N", 1.0, 0.3333, 0.2443], ["H", 0.3333, 1.0, 0.2669], ["H", 0.1667, 0.1667, 0.2669], ["H", 0.3333, 0.5, 0.2669], ["H", 0.5, 0.8333, 0.2669], ["H", 0.6667, 0.6667, 0.2669], ["H", 0.6667, 0.1667, 0.2669], ["H", 0.8333, 0.5, 0.2669], ["H", 0.0, 0.8333, 0.2669], ["H", 1.0, 0.3333, 0.2669], ["O", 0.3207, 0.237, 0.8253], ["O", 0.5943, 0.3719, 0.8142], ["O", 0.7378, 0.5613, 0.8996], ["O", 0.9206, 0.4368, 0.7267], ["Be", 0.9189, 0.401, 0.8702], ["O", 0.0987, 0.0912, 0.7039], ["Tm", 0.6703, 0.6671, 0.6819], ["O", 0.6818, 0.0954, 0.923], ["O", 0.1284, 0.3136, 0.8129], ["Tm", 0.1274, 0.4737, 0.7013], ["Be", 0.4971, 0.906, 0.8448], ["Tm", 0.6071, 0.8699, 0.757], ["O", 0.8356, 0.9814, 0.7445], ["O", 0.6658, 0.4028, 0.6558], ["Be", 0.3917, 0.9177, 0.7887], ["Tm", 0.7493, 0.2186, 0.7367], ["Be", 0.2665, 0.7049, 0.7434], ["Tm", 0.9567, 0.8229, 0.8002], ["Be", 0.4821, 0.6339, 0.8434], ["O", 0.1769, 0.7053, 0.863], ["O", 0.705, 0.8926, 0.8975], ["O", 0.0339, 0.5266, 0.9563], ["Be", 0.1459, 0.7297, 0.6918], ["O", 0.703, 0.0866, 0.7764], ["O", 0.5765, 0.0774, 0.8415], ["Be", 0.0129, 0.294, 0.8344], ["O", 0.7934, 0.3729, 0.8509], ["Be", 0.205, 0.7611, 0.8285], ["O", 0.1573, 0.818, 0.961], ["O", 0.1746, 0.1483, 0.9137], ["Tm", 0.2604, 0.011, 0.927], ["O", 0.8676, 0.1619, 0.832], ["Be", 0.4187, 0.3592, 0.9435], ["O", 0.1245, 0.1173, 0.7789], ["O", 0.804, 0.1579, 0.6645], ["O", 0.0378, 0.8378, 0.916], ["O", 0.3325, 0.378, 0.7758], ["Tm", 0.4608, 0.2627, 0.7757], ["O", 0.179, 0.3259, 0.6634], ["O", 0.0549, 0.9941, 0.9612], ["O", 0.0025, 0.032, 0.6568], ["Be", 0.3115, 0.6217, 0.9109], ["Tm", 0.504, 0.8698, 0.9335], ["O", 0.0096, 0.2762, 0.7391], ["O", 0.5544, 0.7232, 0.7173], ["Tm", 0.9257, 0.1258, 0.7843], ["O", 0.9351, 0.1382, 0.9074], ["O", 0.304, 0.4475, 0.7105], ["O", 0.3364, 0.6161, 0.663], ["O", 0.4705, 0.6767, 0.9049], ["Be", 0.1713, 0.5678, 0.8483], ["Tm", 0.8329, 0.552, 0.7517], ["Be", 0.0055, 0.8308, 0.9488], ["O", 0.1391, 0.6039, 0.8142], ["O", 0.0165, 0.0117, 0.8673], ["O", 0.5072, 0.1889, 0.9167], ["O", 0.1081, 0.2682, 0.9617], ["Be", 0.7798, 0.0399, 0.9119], ["Tm", 0.8515, 0.0276, 0.694], ["O", 0.0146, 0.4994, 0.6639], ["O", 0.1722, 0.5483, 0.7538], ["O", 0.1484, 0.8725, 0.8247], ["O", 0.3196, 0.5643, 0.8446], ["Tm", 0.2842, 0.5365, 0.794], ["Be", 0.0146, 0.4131, 0.7544], ["Be", 0.3323, 0.4669, 0.6739], ["Be", 0.4737, 0.3468, 0.8359], ["Be", 0.6527, 0.1156, 0.6808], ["O", 0.4228, 0.0699, 0.7905], ["O", 0.8529, 0.6933, 0.9587], ["Be", 0.9911, 0.5271, 0.8009], ["O", 0.2188, 0.4661, 0.9069], ["O", 0.6622, 0.8429, 0.6623], ["O", 0.5208, 0.4965, 0.9598], ["O", 0.5009, 0.2719, 0.8654], ["O", 0.6582, 0.2472, 0.6979], ["Be", 0.0366, 0.0865, 0.8966], ["O", 0.1787, 0.8226, 0.6636], ["O", 0.5128, 0.0112, 0.6628], ["O", 0.4957, 0.6602, 0.7769], ["O", 0.649, 0.0126, 0.711], ["O", 0.4662, 0.8881, 0.8814], ["Be", 0.8524, 0.8555, 0.7379], ["Be", 0.597, 0.1656, 0.942], ["Be", 0.2174, 0.2476, 0.8009], ["O", 0.5747, 0.796, 0.8467], ["O", 0.8572, 0.7525, 0.7585], ["O", 0.6725, 0.327, 0.7629], ["Be", 0.198, 0.7018, 0.9487], ["O", 0.2682, 0.7397, 0.9162], ["Tm", 0.8138, 0.9464, 0.8485], ["O", 0.8561, 0.6843, 0.6605], ["Tm", 0.7222, 0.5286, 0.8496], ["O", 0.0525, 0.4104, 0.8582], ["O", 0.4747, 0.4768, 0.6638], ["Tm", 0.0293, 0.3454, 0.9269], ["O", 0.3222, 0.2118, 0.9598], ["O", 0.8748, 0.3798, 0.9032], ["O", 0.4813, 0.026, 0.9602], ["O", 0.2768, 0.9607, 0.882], ["O", 0.8439, 0.8339, 0.7043], ["O", 0.3715, 0.8552, 0.8215], ["O", 0.3808, 0.83, 0.7611], ["Tm", 0.1898, 0.2353, 0.7377], ["Tm", 0.4938, 0.2938, 0.6874], ["Tm", 0.4824, 0.5272, 0.74], ["O", 0.0109, 0.697, 0.7088], ["Tm", 0.0323, 0.8777, 0.6837], ["O", 0.8412, 0.9275, 0.8041], ["Be", 0.4817, 0.2911, 0.8981], ["O", 0.8531, 0.7475, 0.8443], ["O", 0.6434, 0.8176, 0.9578], ["O", 0.2988, 0.1623, 0.6621], ["Be", 0.5543, 0.808, 0.8817], ["Tm", 0.839, 0.4913, 0.6852], ["O", 0.6973, 0.3181, 0.9588], ["O", 0.5092, 0.5073, 0.8492], ["Tm", 0.3017, 0.392, 0.8735], ["O", 0.9038, 0.5986, 0.7975], ["Be", 0.2945, 0.8194, 0.8846], ["Be", 0.1543, 0.1633, 0.6713], ["Tm", 0.3533, 0.0573, 0.8367], ["Tm", 0.6381, 0.6572, 0.926], ["O", 0.9316, 0.3789, 0.7854], ["Be", 0.1507, 0.1591, 0.9485], ["O", 0.4075, 0.2808, 0.7306], ["O", 0.6684, 0.5205, 0.7157], ["Tm", 0.047, 0.8331, 0.8703], ["O", 0.433, 0.3881, 0.9099], ["O", 0.2571, 0.7107, 0.7088], ["Tm", 0.4718, 0.8211, 0.6868], ["Tm", 0.6471, 0.1912, 0.8811], ["Tm", 0.8371, 0.5074, 0.9335], ["Tm", 0.7127, 0.2434, 0.8079], ["O", 0.3309, 0.699, 0.9625]]}, "definitions": "The barrier for holes is the channel's valence edge less the insulator's, and that for electrons is the insulator's conduction edge less the channel's. By our own rule, the glass's valence edge passes over one filled level for every 20 anions, which in oxides usually puts it 0.2 to 0.7 eV under the highest, and with nitrogen can put it further. Its conduction edge passes over up to as many empty levels that are spread over fewer than ten atoms.", "run_times": ["r²SCAN and HSE06 on the channel's crystal in our DFT code (4 atoms): 11 s on 16 vCPUs (Intel Xeon).", "melt, quench and vibrations of the glass with PET-MAD, 6 runs (117 atoms): 2,082 to 2,470 s each on 4 vCPUs (AMD EPYC).", "r²SCAN relaxation of the glass in our DFT code, 6 runs (117 atoms): 96 to 357 s each on 16 vCPUs (AMD EPYC, Intel Xeon).", "levels of the glass in our DFT code, once with HSE06 and twice with dielectric-dependent PBE0, 6 runs (117 atoms): 217 to 625 s each on 16 vCPUs (AMD EPYC, Intel Xeon).", "melt and quench of the insulator on the channel with PET-MAD, 10 runs (303 atoms): 866 to 1,833 s each on 16 vCPUs (AMD EPYC, Intel Xeon).", "r²SCAN relaxation of the stack in our DFT code, 10 runs (393 atoms): 395 to 1,281 s each on 16 vCPUs (AMD EPYC, Intel Xeon)."]}